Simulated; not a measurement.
{"formula": "LaYRhIr", "space_group": "F-43m", "property": "orbital make-up of the electronic states", "method": {"name": "r²SCAN, with Löwdin's projections of the states", "program": "our DFT code", "known_error": "In our tests on 61 crystals, our DFT code and VASP agreed within 0.05 eV on a centre and 1 point on a share nine times in ten, but another choice of orbitals often changes a share by 10 to 60% of itself, and typically moves a centre by 0.1 eV, or by 0.3 for an early metal's d and 0.7 for a metal's p."}, "notes": ["Our DFT code projects the states on free atoms' orbitals, made orthogonal by Löwdin's method, and our own script averages over energy, so counts and shares are approximate.", "A shell's centre is the mean energy of the middle 80% of its filled states, over all its element's atoms, and its marks are the means around their 10% and 90% points. Its count includes its share of the bonds, so a formally empty shell has one too.", "Energies are from the Fermi level, and states are counted down to −12 eV, or −17 for La 5d and Y 4d. A shell may have gaps between its marks, so its centre is a mean and needn't be a level. Weight in a distant band can pull a mark far out, and the centre too.", "Densities of states are of both spins, and are converged to about 5%, except beside narrow peaks and in dips. Those at the Fermi level are averaged over about 0.1 eV, so beside a steep edge they take in its tail.", "The rest of the states lies in shells that aren't named, such as most elements' outer s, or in no orbital, as between the atoms. Most metals' empty p shells aren't projected on, so their neighbours' counts and shares take in part of that weight.", "The d shells of La and Y are wide enough to take in part of the neighbours' states, so their weight in the filled states and at the Fermi level can be too high.", "The f shell of La is empty in the free atom, so its count is mixed in from other states, and its weight in the filled states and at the Fermi level depends much on the projection.", "These states are calculated without spin–orbit coupling, which would split Ir 5d."], "values": {"filled_shells": {"La 5d": {"electrons_per_atom": 2.3, "centre_eV": -2.68, "lower_mark_eV": -3.9, "upper_mark_eV": -0.9}, "La 4f": {"electrons_per_atom": 0.2, "centre_eV": -1.93, "lower_mark_eV": -3.1, "upper_mark_eV": -0.6}, "Y 4d": {"electrons_per_atom": 1.9, "centre_eV": -2.43, "lower_mark_eV": -5.1, "upper_mark_eV": -0.8}, "Rh 4d": {"electrons_per_atom": 8.4, "centre_eV": -2.0, "lower_mark_eV": -3.2, "upper_mark_eV": -0.9}, "Ir 5d": {"electrons_per_atom": 8.0, "centre_eV": -2.32, "lower_mark_eV": -3.3, "upper_mark_eV": -1.1}}, "states_at_the_fermi_level_per_eV_per_atom": 0.43, "mean_states_per_eV_per_atom_in_ranges_from_the_fermi_level": {"−1.5 to 0 eV": 0.79, "−0.3 to 0 eV": 0.67, "0 to 0.3 eV": 0.22, "0 to 1.5 eV": 0.53}, "shares_at_the_fermi_level_percent": {"Rh 4d": 37, "Ir 5d": 23, "La 5d": 12, "Y 4d": 11, "La 4f": 1, "the rest": 16}, "states_at_the_fermi_level_per_eV_per_atom_of_its_element": {"La 5d": 0.2, "La 4f": 0.025, "Y 4d": 0.19, "Rh 4d": 0.64, "Ir 5d": 0.39}}, "structure": {"cell": {"a": 7.004}, "sites": [["La", "4a", 0, 0, 0], ["Y", "4b", 0.5, 0.5, 0.5], ["Rh", "4c", 0.25, 0.25, 0.25], ["Ir", "4d", 0.75, 0.75, 0.75]], "relaxed_in": "r²SCAN", "starting_structure": "a calculated one from the Alexandria database"}, "ground_state": {"method": "r²SCAN", "program": "our DFT code", "energy_above_hull_meV_per_atom": 113, "magnetic_order": "none"}, "notes_on_the_results": {"notes": ["Within 1.5 eV of the Fermi level the density of states, per eV and atom and averaged over about 0.1 eV, is highest (1.92) at the lower end of that range. Within 1.5 eV of the Fermi level it is lowest (0.18) at +0.20 eV."]}, "run_times": {"this_property": ["Our DFT code, r²SCAN single point with density of states (4 atoms, 9×9×9 k-mesh, 16×16×16 k-mesh for the density of states): 53 s on 4 vCPUs (Intel Xeon)."]}}